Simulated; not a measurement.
{"formula": "LaZnInS3", "space_group": "Pnma", "property": "Bader charges", "method": {"name": "r²SCAN, with Bader's analysis of the density", "program": "our DFT code", "known_error": "In our tests on over 100 crystals, our DFT code's and VASP's mean charges of an element differed by 0.01 e in the median, and by about 0.3 e at most, in perchlorates, where our DFT code's match a calculation with all the electrons."}, "notes": ["A Bader charge is not an oxidation state: in a salt it's usually smaller, and in an alloy it also counts how the atoms share the space.", "Our own script averages the atoms' charges, and gives any maximum of the density on a bond between two like atoms of a non-metal or metalloid to those atoms.", "The remaining notes are on the crystal's structure and ground state.", "The gap in r²SCAN is typically 20 to 30% too narrow, by our tests."], "structure": {"cell": {"a": 11.442, "b": 4.228, "c": 12.042}, "sites": [["La", "4c", 0.0188, 0.25, 0.1733], ["Zn", "4c", 0.2494, 0.25, 0.805], ["In", "4c", 0.1583, 0.25, 0.5199], ["S", "4c", 0.1074, 0.25, 0.9407], ["S", "4c", 0.2815, 0.25, 0.2072], ["S", "4c", 0.4481, 0.25, 0.8387]], "relaxed_in": "r²SCAN", "starting_structure": "a calculated one from the Open Quantum Materials Database"}, "values": {"mean_charges_e": {"La": 1.94, "Zn": 0.9, "In": 0.7, "S": -1.18}, "mean_basin_volumes_Å3": {"La": 21.1, "Zn": 12.8, "In": 27.5, "S": 28.1}}, "ground_state": {"method": "r²SCAN", "program": "our DFT code", "energy_above_hull_meV_per_atom": 100, "magnetic_order": "none"}, "run_times": {"this_property": ["Our DFT code, r²SCAN single point with Bader charges (24 atoms, 84 k-points): 20 s on 16 vCPUs (AMD EPYC)."]}}